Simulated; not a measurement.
{"molecule": "ScCp2Br", "what": "How bromobis(cyclopentadienyl)scandium ionises, takes up an electron and breaks into ions, in the gas", "formula": "C10H10BrSc", "ligands": {"Cp": "cyclopentadienyl"}, "about": "Each species is calculated as one molecule in vacuum, in its lowest form found. Molecules are chosen to fill series, and some have never been made.", "series": ["The ions of MCp2Br, in the gas", "The ions of ScCp2X, in the gas", "The ions of ScCp₃₋ₙBrₙ, in the gas", "Ions by the loss of Cp from MCp2Br, in the gas", "Ions by the loss of Cp from ScCp2X, in the gas", "Ions by the loss of Br from MCp2Br, in the gas", "Ions by the loss of X from ScCp2X, in the gas"], "method": {"program": "PySCF 2.15.1, with density fitting. Our own code converges most of its orbitals, by direct minimisation, moves the atoms, and does some of its sums in a faster order.", "structures": "Relaxed in ωB97X-D3(BJ) and def2-TZVP (def2-SVP on C and H past 12 atoms), with core potentials beyond Kr, and with diffuse s and p functions for an anion. Differences of its forces gave the harmonic vibrations. Hirshfeld's charges and spins rest on spherical, spin-restricted Hartree–Fock atoms in their ground configurations, with fractional fillings.", "search": "A neutral's shapes, conformers and spins were searched with the learned potential OrbMol-v2, and then with DFT. Each ion was relaxed in its likely spins, first in def2-SVP, from the neutral's structure, from forms that the potential proposed and, with up to 8 atoms, from stretched and bent ones. It's the lowest form that any start reached, even if its bonds changed. Other isomers weren't searched for, and may lie lower.", "energies": "Differences of single points on those structures, with all electrons and scalar relativity (X2C), in x2c-TZVPPall with diffuse s, p and d functions (on H, x2c-TZVPall with a diffuse s). Each electronic state is the lowest found in ωB97X-D3(BJ), and the other methods start from it. Open shells are unrestricted, and so is a singlet where that was found to lower it. The main method is ωB97M-V, whose VV10 term is added after convergence, and B2GP-PLYP is a double hybrid. Each species has the spin that is lowest in ωB97M-V, unless all three other functionals put another lower. PBE0, and r²SCAN more so, tend to spread a hole or an extra electron too widely, which makes such ions too stable. An anion counts only if it holds its electron, in ωB97M-V and at its own structure, since the energy of one that doesn't depends on the basis.", "shared_terms": "Every method's value includes the same spin–orbit shift, from two-component X2C with Boettger's screening, in a split-valence basis, with 30% exact and 70% non-collinear Slater exchange, whose spin part is scaled where a transition metal's spin would otherwise change. In tests that scaling itself lowered a state by up to 0.14 eV (2% of an ionisation energy), and which states had it isn't recorded. The shift can also miss much of a degenerate level's lowering, which matters most in small radicals of heavy metals. Adiabatic values and thresholds are for 0 K, with the same unscaled zero-point energies. Vertical ones have none. An affinity is positive where the anion lies below the neutral.", "neutrals_whose_search_was_refined_in_PBE0-D3(BJ)_in_dft": ["ScCp2Br", "Cp", "ScCp2"]}, "checks_against_measurements": ["On 24 measured vertical ionisation energies of transition metals' compounds (d⁰ and d¹⁰ halides and oxides, metallocenes and two carbonyls), ωB97M-V is off by a mean of 0.22 eV (2.3%), which passes the limit of 5% that was set beforehand, as do its trends. It had no case like this one, so this counts as unchecked.", "On 23 measured adiabatic ionisation energies of transition metals' compounds (small oxides, carbonyls, Cp compounds and three monofluorides), ωB97M-V is off by a mean of 0.22 eV (2.9%), which passes the limit of 5% that was set beforehand, as do its trends. It had no case like this one, so this counts as unchecked.", "On 36 measured adiabatic electron affinities of transition metals' compounds (mostly oxides and carbonyls, with only two halides), ωB97M-V is off by a mean of 0.20 eV (9.8%), which passes the limit of 12% that was set beforehand, as do its trends. It had no case like this one, so this counts as unchecked.", "On 14 measured vertical detachment energies (two thirds of them of metal halides' closed-shell anions), ωB97M-V is off by a mean of 0.13 eV (2.7%), but that is too few to judge. It gave no value for 1 more. Its mean signed error is -2.0%, and its largest is 0.22 eV. Its differences between related molecules are 17% off, and 5 of the 5 that are clearly not zero have the right sign. The other methods' mean errors are PBE0-D3(BJ) 11.1% on 14, r²SCAN-D4 15.0% on 14, B2GP-PLYP-D3(BJ) 5.4% on 14, CCSD(T) 1.2% on 14.", "On 16 measured thresholds of dissociative ionisation (of halomethanes, three hydrides and three carbonyls), ωB97M-V is off by a mean of 0.25 eV (2.1%), which passes the limit of 3% that was set beforehand, as do its trends. It had no case like this one, so this counts as unchecked.", "Vertical affinities and the other thresholds have no check of their own."], "check_of_the_search": "120 of these molecules, of up to 25 atoms, were drawn at random and calculated again from other starts, with twice the search. Of 63 main-group ones, 59 kept their ionisation energies and adiabatic affinity within 0.05 eV (about 0.5% of an ionisation energy), and in 1 a value changed by over 0.2 eV or only one search found the ion. Of 57 with a transition metal, 54 kept their ionisation energies and adiabatic affinity within 0.05 eV (about 0.5% of an ionisation energy), and in none a value changed by over 0.2 eV or only one search found the ion.", "check_in_a_second_code": "Psi4 1.11 repeated ωB97M-V's single points for 56 small molecules drawn at random, from its own first guess and with no search for the electronic state. Of 99 adiabatic ionisation energies and affinities, 88 agree within 0.02 eV (about 0.2% of an ionisation energy, or 1% of an affinity), and 9 differ by over 0.1 eV. In 8 of those Psi4's total energies are the higher, as they would be if it stopped in a higher state. The median difference is 0.3 meV. ", "doubts": ["Some of these results are doubtful; see the notes after them."], "ionisation": {"vertical_ionisation_energy": {"eV": {"ωB97M-V": 8.3, "PBE0-D3(BJ)": 7.94, "r²SCAN-D4": 7.79, "B2GP-PLYP-D3(BJ)": 8.09}, "agreement": "They agree on its sign, and span 0.51 eV (6% of ωB97M-V's).", "of_which_eV": {"spin–orbit": -0.01}}, "adiabatic_ionisation_energy": {"eV": {"ωB97M-V": 8.09, "PBE0-D3(BJ)": 7.84, "r²SCAN-D4": 7.72, "B2GP-PLYP-D3(BJ)": 8.03}, "agreement": "They agree on its sign, and span 0.37 eV (5% of ωB97M-V's).", "of_which_eV": {"zero-point": -0.03, "spin–orbit": -0.01}}, "the_ion's_relaxation_from_the_neutral's_structure_in_ωB97M-V_eV": -0.19, "the_orbital_that_is_emptied_in_ωB97M-V": {"percent_on": {"C 2p": 62, "Br 4p": 34}, "rms_radius_Å": 2.7, "without_that_electron_it_is_a": "doublet"}}, "attachment": {"vertical_electron_affinity": {"eV": {"ωB97M-V": 0.54, "PBE0-D3(BJ)": 0.54, "r²SCAN-D4": 0.59, "B2GP-PLYP-D3(BJ)": 0.41}, "agreement": "They agree on its sign, and span 0.18 eV (33% of ωB97M-V's).", "of_which_eV": {"spin–orbit": 0.0}}, "adiabatic_electron_affinity": {"eV": {"ωB97M-V": 0.81, "PBE0-D3(BJ)": 0.77, "r²SCAN-D4": 0.85, "B2GP-PLYP-D3(BJ)": 0.63}, "agreement": "They agree on its sign, and span 0.22 eV (27% of ωB97M-V's).", "of_which_eV": {"zero-point": 0.08, "spin–orbit": 0.0}}, "anion's_vertical_detachment_energy": {"eV": {"ωB97M-V": 0.83, "PBE0-D3(BJ)": 0.81, "r²SCAN-D4": 0.85, "B2GP-PLYP-D3(BJ)": 0.67}, "agreement": "They agree on its sign, and span 0.18 eV (22% of ωB97M-V's).", "of_which_eV": {"spin–orbit": 0.0}}, "the_ion's_relaxation_from_the_neutral's_structure_in_ωB97M-V_eV": -0.19, "the_extra_electron's_orbital_in_the_relaxed_anion_in_ωB97M-V": {"percent_on": {"Sc 3d": 64, "C 2p": 11, "Sc 4s": 11, "beyond the free atoms' filled and partly filled shells": 14}, "rms_radius_Å": 1.7, "without_that_electron_it_is_a": "singlet"}}, "breaking": {"a_threshold_is": "The least energy that an electron has to bring, for two parts at rest in their lowest forms. An ion can appear later than that, since no barrier or rate of breaking is calculated, and attachment happens only at the molecule's resonances, which aren't calculated either. A negative threshold means that the step gives out energy. To break a bond into neutrals or an ion pair, an electron usually has to excite the molecule first, which can take several eV more than the energy given. Only the breaks that are listed were calculated, and another, such as one within a ligand or the loss of H2 or HX, may need less.", "breaks": [{"parts": [{"species": "ScCpBr", "name": "bromo(cyclopentadienyl)scandium", "spins": {"ScCpBr": "doublet", "ScCpBr⁺": "singlet", "ScCpBr⁻": "triplet"}, "in_ωB97M-V_eV": {"adiabatic ionisation energy": 6.15, "adiabatic electron affinity": 0.45}}, {"species": "Cp", "name": "cyclopentadienyl radical", "spins": {"Cp": "doublet", "Cp⁺": "triplet", "Cp⁻": "singlet"}, "in_ωB97M-V_eV": {"adiabatic ionisation energy": 8.32, "adiabatic electron affinity": 1.78}}], "thresholds": [{"bond dissociation energy at 0 K": "ScCp2Br → ScCpBr + Cp", "eV": {"ωB97M-V": 4.09, "PBE0-D3(BJ)": 4.07, "r²SCAN-D4": 4.09, "B2GP-PLYP-D3(BJ)": 4.44}, "agreement": "They agree on its sign, and span 0.37 eV (9% of ωB97M-V's).", "of_which_eV": {"zero-point": -0.24, "spin–orbit": 0.0}}, {"dissociative ionisation": "e⁻ + ScCp2Br → ScCpBr⁺ + Cp + 2 e⁻", "eV": {"ωB97M-V": 10.24, "PBE0-D3(BJ)": 10.14, "r²SCAN-D4": 10.08, "B2GP-PLYP-D3(BJ)": 10.4}, "agreement": "They agree on its sign, and span 0.32 eV (3% of ωB97M-V's).", "of_which_eV": {"zero-point": -0.19, "spin–orbit": 0.0}, "dissociation_energy_of_ScCp2Br⁺_into_these_in_ωB97M-V_eV": 2.15}, {"dissociative ionisation": "e⁻ + ScCp2Br → ScCpBr + Cp⁺ + 2 e⁻", "eV": {"ωB97M-V": 12.4, "PBE0-D3(BJ)": 12.31, "r²SCAN-D4": 12.29, "B2GP-PLYP-D3(BJ)": 12.62}, "agreement": "They agree on its sign, and span 0.33 eV (3% of ωB97M-V's).", "of_which_eV": {"zero-point": -0.16, "spin–orbit": 0.0}, "dissociation_energy_of_ScCp2Br⁺_into_these_in_ωB97M-V_eV": 4.32}, {"dissociative attachment": "e⁻ + ScCp2Br → ScCpBr⁻ + Cp", "eV": {"ωB97M-V": 3.63, "PBE0-D3(BJ)": 3.43, "r²SCAN-D4": 3.31, "B2GP-PLYP-D3(BJ)": 3.88}, "agreement": "They agree on its sign, and span 0.57 eV (16% of ωB97M-V's).", "of_which_eV": {"zero-point": -0.24, "spin–orbit": 0.0}, "dissociation_energy_of_ScCp2Br⁻_into_these_in_ωB97M-V_eV": 4.44}, {"dissociative attachment": "e⁻ + ScCp2Br → ScCpBr + Cp⁻", "eV": {"ωB97M-V": 2.3, "PBE0-D3(BJ)": 2.34, "r²SCAN-D4": 2.4, "B2GP-PLYP-D3(BJ)": 2.6}, "agreement": "They agree on its sign, and span 0.30 eV (13% of ωB97M-V's).", "of_which_eV": {"zero-point": -0.24, "spin–orbit": 0.0}, "dissociation_energy_of_ScCp2Br⁻_into_these_in_ωB97M-V_eV": 3.11}, {"ion pair": "e⁻ + ScCp2Br → ScCpBr⁺ + Cp⁻ + e⁻", "eV": {"ωB97M-V": 8.46, "PBE0-D3(BJ)": 8.41, "r²SCAN-D4": 8.39, "B2GP-PLYP-D3(BJ)": 8.56}, "agreement": "They agree on its sign, and span 0.17 eV (2% of ωB97M-V's).", "of_which_eV": {"zero-point": -0.18, "spin–orbit": 0.0}}]}, {"parts": [{"species": "ScCp2", "name": "bis(cyclopentadienyl)scandium", "spins": {"ScCp2": "doublet", "ScCp2⁺": "singlet", "ScCp2⁻": "triplet"}, "in_ωB97M-V_eV": {"adiabatic ionisation energy": 5.19, "adiabatic electron affinity": -0.15}}, {"species": "Br", "name": "bromine atom", "spins": {"Br": "doublet", "Br⁺": "triplet", "Br⁻": "singlet"}, "in_ωB97M-V_eV": {"adiabatic ionisation energy": 11.71, "adiabatic electron affinity": 3.23}}], "thresholds": [{"bond dissociation energy at 0 K": "ScCp2Br → ScCp2 + Br", "eV": {"ωB97M-V": 4.26, "PBE0-D3(BJ)": 4.33, "r²SCAN-D4": 4.44, "B2GP-PLYP-D3(BJ)": 4.56}, "agreement": "They agree on its sign, and span 0.30 eV (7% of ωB97M-V's).", "of_which_eV": {"zero-point": -0.11, "spin–orbit": -0.15}}, {"dissociative ionisation": "e⁻ + ScCp2Br → ScCp2⁺ + Br + 2 e⁻", "eV": {"ωB97M-V": 9.45, "PBE0-D3(BJ)": 9.49, "r²SCAN-D4": 9.61, "B2GP-PLYP-D3(BJ)": 9.6}, "agreement": "They agree on its sign, and span 0.16 eV (2% of ωB97M-V's).", "of_which_eV": {"zero-point": -0.03, "spin–orbit": -0.15}, "dissociation_energy_of_ScCp2Br⁺_into_these_in_ωB97M-V_eV": 1.37}, {"dissociative ionisation": "e⁻ + ScCp2Br → ScCp2 + Br⁺ + 2 e⁻", "eV": {"ωB97M-V": 15.97, "PBE0-D3(BJ)": 16.08, "r²SCAN-D4": 16.25, "B2GP-PLYP-D3(BJ)": 16.23}, "agreement": "They agree on its sign, and span 0.28 eV (2% of ωB97M-V's).", "of_which_eV": {"zero-point": -0.11, "spin–orbit": -0.2}, "dissociation_energy_of_ScCp2Br⁺_into_these_in_ωB97M-V_eV": 7.89}, {"dissociative attachment": "e⁻ + ScCp2Br → ScCp2⁻ + Br", "eV": {"ωB97M-V": 4.41, "PBE0-D3(BJ)": 4.25, "r²SCAN-D4": 4.21, "B2GP-PLYP-D3(BJ)": 4.62}, "agreement": "They agree on its sign, and span 0.41 eV (9% of ωB97M-V's).", "of_which_eV": {"zero-point": -0.12, "spin–orbit": -0.15}, "dissociation_energy_of_ScCp2Br⁻_into_these_in_ωB97M-V_eV": 5.22}, {"dissociative attachment": "e⁻ + ScCp2Br → ScCp2 + Br⁻", "eV": {"ωB97M-V": 1.03, "PBE0-D3(BJ)": 1.07, "r²SCAN-D4": 1.11, "B2GP-PLYP-D3(BJ)": 1.33}, "agreement": "They agree on its sign, and span 0.30 eV (29% of ωB97M-V's).", "of_which_eV": {"zero-point": -0.11, "spin–orbit": 0.0}, "dissociation_energy_of_ScCp2Br⁻_into_these_in_ωB97M-V_eV": 1.84}, {"ion pair": "e⁻ + ScCp2Br → ScCp2⁺ + Br⁻ + e⁻", "eV": {"ωB97M-V": 6.22, "PBE0-D3(BJ)": 6.23, "r²SCAN-D4": 6.28, "B2GP-PLYP-D3(BJ)": 6.37}, "agreement": "They agree on its sign, and span 0.15 eV (2% of ωB97M-V's).", "of_which_eV": {"zero-point": -0.03, "spin–orbit": 0.0}}]}], "notes": ["In ωB97M-V the lowest dissociative ionisation here is e⁻ + ScCp2Br → ScCp2⁺ + Br + 2 e⁻, at 9.45 eV. It's the lowest in the other methods too.", "In ωB97M-V the lowest dissociative attachment here is e⁻ + ScCp2Br → ScCp2 + Br⁻, at 1.03 eV. It's the lowest in the other methods too."]}, "structures": [{"species": "ScCp2Br", "spin": "singlet", "in_ωB97X-D3(BJ)": {"parts": [{"part": "Sc", "count": 1, "Hirshfeld_charge_e": 0.42}, {"part": "Cp", "count": 2, "distances_Å": {"Sc–C": [2.434, 2.435, 2.44, 2.441, 2.455]}, "Hirshfeld_charge_e": -0.05}, {"part": "Br", "count": 1, "distances_Å": {"Sc–Br": 2.522}, "Hirshfeld_charge_e": -0.32}], "angles_degrees": {"Br–Sc–Cp": [112, 113], "Cp–Sc–Cp": [136]}, "zero_point_energy_eV": 4.666, "atoms_Å": "Sc 0.000 0.000 0.000; C -1.792 1.268 -1.051; C -2.309 -0.022 -0.774; C -1.601 -0.957 -1.575; C -0.657 -0.244 -2.353; C -0.767 1.129 -2.023; H -2.120 2.202 -0.594; H -3.104 -0.257 -0.066; H -1.753 -2.037 -1.589; H 0.061 -0.679 -3.045; H -0.161 1.935 -2.440; C 0.701 -0.590 2.261; C 1.217 0.699 1.995; C 0.121 1.588 1.842; C -1.072 0.848 2.031; C -0.716 -0.502 2.273; H 1.293 -1.496 2.389; H 2.272 0.949 1.883; H 0.184 2.657 1.630; H -2.086 1.243 1.980; H -1.410 -1.325 2.452; Br 2.171 -0.995 -0.809"}}, {"species": "ScCp2Br⁺", "spin": "doublet", "⟨S²⟩_in_ωB97M-V": 0.76, "starts_relaxed": {"by the learned potential": 26, "by DFT": 3}, "in_ωB97X-D3(BJ)": {"parts": [{"part": "Sc", "count": 1, "Hirshfeld_charge_e": 0.45, "Hirshfeld_spin": 0.01}, {"part": "Cp", "count": 1, "distances_Å": {"Sc–C": [2.498, 2.502, 2.511, 2.512, 2.53]}, "Hirshfeld_charge_e": 0.46, "Hirshfeld_spin": 0.66}, {"part": "Cp", "count": 1, "distances_Å": {"Sc–C": [2.387, 2.387, 2.404, 2.406, 2.423]}, "Hirshfeld_charge_e": 0.18, "Hirshfeld_spin": 0.1}, {"part": "Br", "count": 1, "distances_Å": {"Sc–Br": 2.438}, "Hirshfeld_charge_e": -0.1, "Hirshfeld_spin": 0.23}], "angles_degrees": {"Br–Sc–Cp": [103, 124], "Cp–Sc–Cp": [132]}, "zero_point_energy_eV": 4.634, "atoms_Å": "Sc 0.000 0.000 0.000; C -1.713 1.156 -1.427; C -2.236 -0.178 -1.130; C -1.406 -1.116 -1.738; C -0.393 -0.397 -2.467; C -0.577 1.012 -2.214; H -2.169 2.096 -1.113; H -3.143 -0.388 -0.562; H -1.529 -2.200 -1.728; H 0.314 -0.831 -3.175; H 0.040 1.812 -2.627; C 0.295 -0.432 2.329; C 0.821 0.866 2.067; C -0.253 1.703 1.678; C -1.446 0.930 1.708; C -1.102 -0.392 2.102; H 0.874 -1.301 2.645; H 1.870 1.156 2.148; H -0.181 2.763 1.425; H -2.453 1.300 1.515; H -1.797 -1.223 2.234; Br 2.090 -0.942 -0.830"}}, {"species": "ScCp2Br⁻", "spin": "doublet", "⟨S²⟩_in_ωB97M-V": 0.75, "starts_relaxed": {"by the learned potential": 26, "by DFT": 2}, "in_ωB97X-D3(BJ)": {"parts": [{"part": "Sc", "count": 1, "Hirshfeld_charge_e": 0.22, "Hirshfeld_spin": 0.74}, {"part": "Cp", "count": 2, "distances_Å": {"Sc–C": [2.476, 2.482, 2.505, 2.52, 2.533]}, "Hirshfeld_charge_e": -0.4, "Hirshfeld_spin": 0.12}, {"part": "Br", "count": 1, "distances_Å": {"Sc–Br": 2.649}, "Hirshfeld_charge_e": -0.42, "Hirshfeld_spin": 0.01}], "angles_degrees": {"Br–Sc–Cp": [111, 114], "Cp–Sc–Cp": [135]}, "zero_point_energy_eV": 4.583, "atoms_Å": "Sc 0.000 0.000 0.000; C -1.865 1.274 -1.146; C -2.393 0.010 -0.789; C -1.695 -0.988 -1.521; C -0.740 -0.325 -2.340; C -0.841 1.070 -2.104; H -2.166 2.236 -0.725; H -3.174 -0.171 -0.049; H -1.874 -2.063 -1.478; H -0.011 -0.809 -2.990; H -0.225 1.844 -2.563; C 0.685 -0.649 2.342; C 1.190 0.651 2.120; C 0.092 1.536 1.951; C -1.097 0.767 2.083; C -0.732 -0.586 2.316; H 1.286 -1.554 2.440; H 2.245 0.910 2.016; H 0.151 2.611 1.777; H -2.116 1.150 2.003; H -1.417 -1.424 2.457; Br 2.354 -0.851 -0.867"}}], "notes_on_the_results": {"doubts": ["The methods disagree on the spin of ScCpBr⁻: the singlet is lower in ωB97M-V, by up to 0.03 eV. The relaxed ScCpBr⁻ is taken as the triplet in every method.", "The singlet of ScCp2⁻ lies too close to its triplet to be sure of its spin."]}, "run_times": ["ωB97X-D3(BJ) relaxations of a neutral species, with its vibrations, and its single points in four functionals and with spin–orbit coupling, and its ions at that structure, its Hartree–Fock orbitals and its dipole in small fields, in PySCF, 2 runs (21 to 22 atoms): 1,266 to 1,344 s each on 16 vCPUs (AMD EPYC).", "search over the ions' shapes, conformers and spins, with the learned potential OrbMol-v2, 4 runs (10 to 22 atoms): 28 to 198 s each on 4 vCPUs (AMD EPYC).", "ωB97X-D3(BJ) relaxations of a cation, with its vibrations, and its single points in four functionals and with spin–orbit coupling, in PySCF, 2 runs (21 to 22 atoms): 1,073 to 2,347 s each on 16 vCPUs (AMD EPYC).", "ωB97X-D3(BJ) relaxations of an anion, with its vibrations, and its single points in four functionals and with spin–orbit coupling, in PySCF, 2 runs (21 to 22 atoms): 2,232 to 2,262 s each on 16 vCPUs (AMD EPYC, Intel Xeon).", "search over shapes, conformers and spins, with the learned potential OrbMol-v2 (12 atoms): 24 s on 4 vCPUs (AMD EPYC).", "ωB97X-D3(BJ) relaxations of a neutral species, with its vibrations, and its single points in four functionals and with spin–orbit coupling, and its ions at that structure, its Hartree–Fock orbitals and its dipole in small fields, in PySCF (12 atoms): 2,576 s on 8 vCPUs (AMD EPYC).", "ωB97X-D3(BJ) relaxations of a cation, with its vibrations, and its single points in four functionals and with spin–orbit coupling, in PySCF (12 atoms): 1,417 s on 8 vCPUs (AMD EPYC).", "ωB97X-D3(BJ) relaxations of an anion, with its vibrations, and its single points in four functionals and with spin–orbit coupling, in PySCF (12 atoms): 4,404 s on 8 vCPUs (AMD EPYC).", "ωB97X-D3(BJ) relaxations of a neutral species, with its vibrations, and its single points in four functionals and with spin–orbit coupling, and its ions at that structure, its Hartree–Fock orbitals and its dipole in small fields, in PySCF, 2 runs (1 to 10 atoms): 18 to 519 s each on 4 vCPUs (AMD EPYC).", "ωB97X-D3(BJ) relaxations of a cation, with its vibrations, and its single points in four functionals and with spin–orbit coupling, in PySCF, 2 runs (1 to 10 atoms): 17 to 537 s each on 4 vCPUs (AMD EPYC).", "ωB97X-D3(BJ) relaxations of an anion, with its vibrations, and its single points in four functionals and with spin–orbit coupling, in PySCF, 2 runs (1 to 10 atoms): 22 to 441 s each on 4 vCPUs (AMD EPYC)."]}